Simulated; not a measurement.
{"material": "amorphous In₀.₈Si₀.₂O₁.₆ on GaN", "family": "amorphous insulators on GaN and silicon carbide", "design": {"channel": "GaN", "host": "In", "guest": "Si", "share": 0.2, "nitrogen": 0}, "what": "one periodic stack of amorphous In₀.₈Si₀.₂O₁.₆ and GaN(0001), with two interfaces", "formula": "Ga120In36H18N120O81Si9", "method": "Quenched from the melt with the learned potential PET-MAD, and partly relaxed in r²SCAN with the channel's inner planes held. The barriers use this stack's line-up, HSE06 edges for the channel, and dielectric-dependent PBE0 edges for the vibrating glass. The channel is two mirrored halves, whose backs are capped with hydrogen and face each other across a gap.", "check_against_measurements": {"summary": "Barriers for holes were compared with 18 photoemission values from three groups, mostly of simple oxides on GaN. A change of insulator within one group's values was 0.63 eV off, against 1.03 eV for predicting no change, but among the metal oxides alone it was hardly better than predicting no change. Barriers for electrons failed the same check (1.6 eV off, no better than no change), and oxynitrides, the interface's own dipole and the other properties are unchecked.", "properties": {"barrier for holes": {"bar": "missed, with an error in a change of 0.63 eV, where 0.5 was allowed and predicting no change gives 1.03", "least_change_taken_as_resolved": "0.65 eV"}}, "failed": {"barrier for electrons": "an error in a change of 1.63 eV, against a bar of 0.50 and 1.60 for predicting no change"}}, "known_limit": "Against 12 measured cases on GaN and SiC, ten of this method's conduction edges were within about 0.8 eV, as often high as low. MgO's was about 3 eV too low, and that of an oxide of Al and Ti 1.5 eV too high. So a change in the barrier for electrons between insulators was no better than predicting none.", "caveats": ["By our own rule, a cell is partly crystallised if its cations' strongest Bragg peak is over half a perfect crystal's. Glassy ones have 0.15 to 0.4 of it, and some lie between.", "The hybrid's gaps of these glasses can miss those of real films by about 2 eV either way. Silica's is 9.9 eV against a measured 8.9 (Afanas'ev and Stesmans, 2000), and MgO's barriers on GaN are 2.3 eV for holes and 0.1 for electrons, against a measured 1.2 and 2.8 (Supardan and colleagues, 2019)."], "quench_ps": 13.8, "partly_crystallised": false, "strongest_bragg_peak_of_the_cations": 0.272, "barriers_ev": {"electrons": -1.113, "holes": 1.457}, "r2scan_gap_at_one_k_point_ev": 1.256, "largest_force_left_ev_angstrom": 0.138, "structure_from_learned_potential": {"lattice_angstrom": [[9.567, 5.524, 0.0], [-9.567, 5.524, 0.0], [0.0, 0.0, 47.125]], "sites_fractional": [["Ga", 0.9956, 0.4973, 0.5955], ["Ga", 0.1617, 0.8298, 0.5945], ["Ga", 0.9967, 0.9971, 0.5967], ["Ga", 0.164, 0.3314, 0.5946], ["Ga", 0.333, 0.6667, 0.5963], ["Ga", 0.3304, 0.1632, 0.5941], ["Ga", 0.4974, 0.4934, 0.593], ["Ga", 0.6627, 0.8284, 0.5961], ["Ga", 0.4957, 0.9966, 0.5954], ["Ga", 0.664, 0.3314, 0.5935], ["Ga", 0.8319, 0.6665, 0.596], ["Ga", 0.8324, 0.1668, 0.5943], ["N", 0.1648, 0.6624, 0.5819], ["N", 0.3303, 0.9959, 0.5814], ["N", 0.163, 0.1634, 0.5818], ["N", 0.3324, 0.4997, 0.5819], ["N", 0.4986, 0.831, 0.5818], ["N", 0.4979, 0.3292, 0.5797], ["N", 0.6639, 0.6642, 0.582], ["N", 0.8285, 0.9962, 0.5822], ["N", 0.6628, 0.1634, 0.5816], ["N", 0.8308, 0.4994, 0.5816], ["N", 0.997, 0.8327, 0.5814], ["N", 0.9975, 0.3328, 0.581], ["Ga", 0.1667, 0.6659, 0.5406], ["Ga", 0.3331, 0.9994, 0.5403], ["Ga", 0.1658, 0.1658, 0.5405], ["Ga", 0.333, 0.5004, 0.5404], ["Ga", 0.5, 0.8328, 0.5406], ["Ga", 0.4998, 0.3327, 0.5393], ["Ga", 0.6669, 0.667, 0.5405], ["Ga", 0.8328, 0.9992, 0.5408], ["Ga", 0.666, 0.1658, 0.5403], ["Ga", 0.8335, 0.5005, 0.5404], ["Ga", 0.9996, 0.8337, 0.5405], ["Ga", 0.9997, 0.3336, 0.5401], ["N", 0.0, 0.5, 0.5267], ["N", 0.1667, 0.8333, 0.5267], ["N", 0.0, 0.0, 0.5267], ["N", 0.1667, 0.3333, 0.5267], ["N", 0.3333, 0.6667, 0.5267], ["N", 0.3333, 0.1667, 0.5267], ["N", 0.5, 0.5, 0.5267], ["N", 0.6667, 0.8333, 0.5267], ["N", 0.5, 0.0, 0.5267], ["N", 0.6667, 0.3333, 0.5267], ["N", 0.8333, 0.6667, 0.5267], ["N", 0.8333, 0.1667, 0.5267], ["Ga", 0.0, 0.5, 0.4852], ["Ga", 0.1667, 0.8333, 0.4852], ["Ga", 0.0, 0.0, 0.4852], ["Ga", 0.1667, 0.3333, 0.4852], ["Ga", 0.3333, 0.6667, 0.4852], ["Ga", 0.3333, 0.1667, 0.4852], ["Ga", 0.5, 0.5, 0.4852], ["Ga", 0.6667, 0.8333, 0.4852], ["Ga", 0.5, 0.0, 0.4852], ["Ga", 0.6667, 0.3333, 0.4852], ["Ga", 0.8333, 0.6667, 0.4852], ["Ga", 0.8333, 0.1667, 0.4852], ["N", 0.1667, 0.6667, 0.4716], ["N", 0.3333, 1.0, 0.4716], ["N", 0.1667, 0.1667, 0.4716], ["N", 0.3333, 0.5, 0.4716], ["N", 0.5, 0.8333, 0.4716], ["N", 0.5, 0.3333, 0.4716], ["N", 0.6667, 0.6667, 0.4716], ["N", 0.8333, 1.0, 0.4716], ["N", 0.6667, 0.1667, 0.4716], ["N", 0.8333, 0.5, 0.4716], ["N", 0.0, 0.8333, 0.4716], ["N", 1.0, 0.3333, 0.4716], ["Ga", 0.1667, 0.6667, 0.43], ["Ga", 0.3333, 1.0, 0.43], ["Ga", 0.1667, 0.1667, 0.43], ["Ga", 0.3333, 0.5, 0.43], ["Ga", 0.5, 0.8333, 0.43], ["Ga", 0.5, 0.3333, 0.43], ["Ga", 0.6667, 0.6667, 0.43], ["Ga", 0.8333, 1.0, 0.43], ["Ga", 0.6667, 0.1667, 0.43], ["Ga", 0.8333, 0.5, 0.43], ["Ga", 0.0, 0.8333, 0.43], ["Ga", 1.0, 0.3333, 0.43], ["N", 0.0, 0.5, 0.4165], ["N", 0.1667, 0.8333, 0.4165], ["N", 0.0, 0.0, 0.4165], ["N", 0.1667, 0.3333, 0.4165], ["N", 0.3333, 0.6667, 0.4165], ["N", 0.3333, 0.1667, 0.4165], ["N", 0.5, 0.5, 0.4165], ["N", 0.6667, 0.8333, 0.4165], ["N", 0.5, 0.0, 0.4165], ["N", 0.6667, 0.3333, 0.4165], ["N", 0.8333, 0.6667, 0.4165], ["N", 0.8333, 0.1667, 0.4165], ["Ga", 0.0, 0.5, 0.3749], ["Ga", 0.1667, 0.8333, 0.3749], ["Ga", 0.0, 0.0, 0.3749], ["Ga", 0.1667, 0.3333, 0.3749], ["Ga", 0.3333, 0.6667, 0.3749], ["Ga", 0.3333, 0.1667, 0.3749], ["Ga", 0.5, 0.5, 0.3749], ["Ga", 0.6667, 0.8333, 0.3749], ["Ga", 0.5, 0.0, 0.3749], ["Ga", 0.6667, 0.3333, 0.3749], ["Ga", 0.8333, 0.6667, 0.3749], ["Ga", 0.8333, 0.1667, 0.3749], ["N", 0.1667, 0.6667, 0.3614], ["N", 0.3333, 1.0, 0.3614], ["N", 0.1667, 0.1667, 0.3614], ["N", 0.3333, 0.5, 0.3614], ["N", 0.5, 0.8333, 0.3614], ["N", 0.5, 0.3333, 0.3614], ["N", 0.6667, 0.6667, 0.3614], ["N", 0.8333, 1.0, 0.3614], ["N", 0.6667, 0.1667, 0.3614], ["N", 0.8333, 0.5, 0.3614], ["N", 0.0, 0.8333, 0.3614], ["N", 1.0, 0.3333, 0.3614], ["H", 0.3333, 1.0, 0.3397], ["H", 0.1667, 0.1667, 0.3397], ["H", 0.3333, 0.5, 0.3397], ["H", 0.5, 0.8333, 0.3397], ["H", 0.6667, 0.6667, 0.3397], ["H", 0.6667, 0.1667, 0.3397], ["H", 0.8333, 0.5, 0.3397], ["H", 0.0, 0.8333, 0.3397], ["H", 1.0, 0.3333, 0.3397], ["Ga", 0.9994, 0.5024, 0.9975], ["Ga", 0.1668, 0.8336, 0.9998], ["Ga", 0.0004, 0.9972, 0.9991], ["Ga", 0.1671, 0.3351, 0.9984], ["Ga", 0.3344, 0.6721, 0.9994], ["Ga", 0.3369, 0.169, 0.9976], ["Ga", 0.4998, 0.497, 0.9997], ["Ga", 0.6663, 0.8311, 0.0015], ["Ga", 0.5005, 0.0036, 0.0024], ["Ga", 0.6759, 0.3349, 0.0019], ["Ga", 0.8309, 0.6645, 0.9998], ["Ga", 0.8321, 0.1658, 0.9999], ["N", 0.1664, 0.6669, 0.0133], ["N", 0.3316, 0.0024, 0.0137], ["N", 0.1689, 0.1686, 0.012], ["N", 0.3337, 0.5014, 0.012], ["N", 0.5005, 0.8351, 0.0144], ["N", 0.5025, 0.333, 0.0133], ["N", 0.663, 0.6626, 0.014], ["N", 0.8351, 0.9992, 0.0137], ["N", 0.6699, 0.1659, 0.0154], ["N", 0.8398, 0.5055, 0.0146], ["N", 0.999, 0.8322, 0.0135], ["N", 0.0006, 0.3348, 0.0121], ["Ga", 0.1662, 0.6664, 0.0544], ["Ga", 0.3326, 0.0006, 0.0548], ["Ga", 0.1673, 0.1669, 0.054], ["Ga", 0.3334, 0.5003, 0.0542], ["Ga", 0.4998, 0.8332, 0.0553], ["Ga", 0.5, 0.3328, 0.0546], ["Ga", 0.6664, 0.6657, 0.0551], ["Ga", 0.8341, 0.0002, 0.0548], ["Ga", 0.6676, 0.1666, 0.0558], ["Ga", 0.8353, 0.5015, 0.0551], ["Ga", 0.9999, 0.8332, 0.0546], ["Ga", 0.0002, 0.3341, 0.054], ["N", 0.0, 0.5, 0.0687], ["N", 0.1667, 0.8333, 0.0687], ["N", 0.0, 0.0, 0.0687], ["N", 0.1667, 0.3333, 0.0687], ["N", 0.3333, 0.6667, 0.0687], ["N", 0.3333, 0.1667, 0.0687], ["N", 0.5, 0.5, 0.0687], ["N", 0.6667, 0.8333, 0.0687], ["N", 0.5, 0.0, 0.0687], ["N", 0.6667, 0.3333, 0.0687], ["N", 0.8333, 0.6667, 0.0687], ["N", 0.8333, 0.1667, 0.0687], ["Ga", 0.0, 0.5, 0.1102], ["Ga", 0.1667, 0.8333, 0.1102], ["Ga", 0.0, 0.0, 0.1102], ["Ga", 0.1667, 0.3333, 0.1102], ["Ga", 0.3333, 0.6667, 0.1102], ["Ga", 0.3333, 0.1667, 0.1102], ["Ga", 0.5, 0.5, 0.1102], ["Ga", 0.6667, 0.8333, 0.1102], ["Ga", 0.5, 0.0, 0.1102], ["Ga", 0.6667, 0.3333, 0.1102], ["Ga", 0.8333, 0.6667, 0.1102], ["Ga", 0.8333, 0.1667, 0.1102], ["N", 0.1667, 0.6667, 0.1238], ["N", 0.3333, 1.0, 0.1238], ["N", 0.1667, 0.1667, 0.1238], ["N", 0.3333, 0.5, 0.1238], ["N", 0.5, 0.8333, 0.1238], ["N", 0.5, 0.3333, 0.1238], ["N", 0.6667, 0.6667, 0.1238], ["N", 0.8333, 1.0, 0.1238], ["N", 0.6667, 0.1667, 0.1238], ["N", 0.8333, 0.5, 0.1238], ["N", 0.0, 0.8333, 0.1238], ["N", 1.0, 0.3333, 0.1238], ["Ga", 0.1667, 0.6667, 0.1653], ["Ga", 0.3333, 1.0, 0.1653], ["Ga", 0.1667, 0.1667, 0.1653], ["Ga", 0.3333, 0.5, 0.1653], ["Ga", 0.5, 0.8333, 0.1653], ["Ga", 0.5, 0.3333, 0.1653], ["Ga", 0.6667, 0.6667, 0.1653], ["Ga", 0.8333, 1.0, 0.1653], ["Ga", 0.6667, 0.1667, 0.1653], ["Ga", 0.8333, 0.5, 0.1653], ["Ga", 0.0, 0.8333, 0.1653], ["Ga", 1.0, 0.3333, 0.1653], ["N", 0.0, 0.5, 0.1789], ["N", 0.1667, 0.8333, 0.1789], ["N", 0.0, 0.0, 0.1789], ["N", 0.1667, 0.3333, 0.1789], ["N", 0.3333, 0.6667, 0.1789], ["N", 0.3333, 0.1667, 0.1789], ["N", 0.5, 0.5, 0.1789], ["N", 0.6667, 0.8333, 0.1789], ["N", 0.5, 0.0, 0.1789], ["N", 0.6667, 0.3333, 0.1789], ["N", 0.8333, 0.6667, 0.1789], ["N", 0.8333, 0.1667, 0.1789], ["Ga", 0.0, 0.5, 0.2204], ["Ga", 0.1667, 0.8333, 0.2204], ["Ga", 0.0, 0.0, 0.2204], ["Ga", 0.1667, 0.3333, 0.2204], ["Ga", 0.3333, 0.6667, 0.2204], ["Ga", 0.3333, 0.1667, 0.2204], ["Ga", 0.5, 0.5, 0.2204], ["Ga", 0.6667, 0.8333, 0.2204], ["Ga", 0.5, 0.0, 0.2204], ["Ga", 0.6667, 0.3333, 0.2204], ["Ga", 0.8333, 0.6667, 0.2204], ["Ga", 0.8333, 0.1667, 0.2204], ["N", 0.1667, 0.6667, 0.234], ["N", 0.3333, 1.0, 0.234], ["N", 0.1667, 0.1667, 0.234], ["N", 0.3333, 0.5, 0.234], ["N", 0.5, 0.8333, 0.234], ["N", 0.5, 0.3333, 0.234], ["N", 0.6667, 0.6667, 0.234], ["N", 0.8333, 1.0, 0.234], ["N", 0.6667, 0.1667, 0.234], ["N", 0.8333, 0.5, 0.234], ["N", 0.0, 0.8333, 0.234], ["N", 1.0, 0.3333, 0.234], ["H", 0.3333, 1.0, 0.2557], ["H", 0.1667, 0.1667, 0.2557], ["H", 0.3333, 0.5, 0.2557], ["H", 0.5, 0.8333, 0.2557], ["H", 0.6667, 0.6667, 0.2557], ["H", 0.6667, 0.1667, 0.2557], ["H", 0.8333, 0.5, 0.2557], ["H", 0.0, 0.8333, 0.2557], ["H", 1.0, 0.3333, 0.2557], ["O", 0.6218, 0.4733, 0.9053], ["Si", 0.8586, 0.9223, 0.7725], ["O", 0.147, 0.6574, 0.6817], ["O", 0.4996, 0.3949, 0.8436], ["O", 0.4148, 0.8658, 0.9163], ["In", 0.8151, 0.6168, 0.8833], ["O", 0.183, 0.943, 0.9057], ["In", 0.9944, 0.1562, 0.9397], ["O", 0.8427, 0.7683, 0.8533], ["O", 0.8265, 0.1425, 0.9608], ["In", 0.8068, 0.3255, 0.6611], ["O", 0.8936, 0.319, 0.7401], ["O", 0.0201, 0.5167, 0.9592], ["O", 0.0025, 0.8366, 0.6857], ["In", 0.8387, 0.1245, 0.7181], ["In", 0.7116, 0.2677, 0.7661], ["In", 0.8352, 0.8301, 0.6638], ["O", 0.2873, 0.3074, 0.893], ["O", 0.1799, 0.5421, 0.7977], ["In", 0.4593, 0.2902, 0.8804], ["O", 0.7243, 0.3476, 0.9652], ["O", 0.4966, 0.3183, 0.6784], ["Si", 0.3541, 0.632, 0.7999], ["Si", 0.0266, 0.5395, 0.926], ["O", 0.3758, 0.0744, 0.8632], ["O", 0.3616, 0.1821, 0.632], ["In", 0.0154, 0.5114, 0.7154], ["Si", 0.8839, 0.6478, 0.7722], ["In", 0.6491, 0.6667, 0.937], ["O", 0.6503, 0.8135, 0.6369], ["In", 0.0225, 0.1749, 0.6597], ["O", 0.1636, 0.331, 0.9581], ["Si", 0.3871, 0.393, 0.822], ["O", 0.8074, 0.7467, 0.7694], ["In", 0.7504, 0.1085, 0.8249], ["O", 0.7434, 0.4963, 0.7681], ["O", 0.6588, 0.0637, 0.7414], ["O", 0.1523, 0.8167, 0.6329], ["O", 0.3348, 0.9881, 0.6889], ["O", 0.8333, 0.6768, 0.6345], ["O", 0.1696, 0.2718, 0.7576], ["O", 0.0088, 0.6796, 0.749], ["O", 0.2439, 0.9758, 0.7986], ["O", 0.4925, 0.9771, 0.6346], ["O", 0.9796, 0.4922, 0.6349], ["O", 0.6737, 0.1413, 0.6856], ["In", 0.0181, 0.862, 0.8267], ["In", 0.3396, 0.9994, 0.9378], ["In", 0.1626, 0.4989, 0.658], ["O", 0.0313, 0.3781, 0.8556], ["Si", 0.2085, 0.9637, 0.8718], ["O", 0.7361, 0.9336, 0.7895], ["In", 0.5725, 0.3321, 0.9418], ["O", 0.1556, 0.3381, 0.633], ["In", 0.3122, 0.844, 0.6586], ["O", 0.3636, 0.1854, 0.958], ["O", 0.8323, 0.0105, 0.6812], ["O", 0.9616, 0.6672, 0.8031], ["O", 0.8917, 0.9963, 0.7422], ["O", 0.2224, 0.038, 0.7429], ["O", 0.6511, 0.8198, 0.9626], ["O", 0.4616, 0.6572, 0.7732], ["In", 0.2161, 0.1447, 0.7812], ["In", 0.8356, 0.9346, 0.8784], ["O", 0.7539, 0.2277, 0.8658], ["O", 0.4872, 0.4766, 0.7286], ["In", 0.0615, 0.3675, 0.7697], ["O", 0.0008, 0.9752, 0.7917], ["O", 0.3408, 0.6712, 0.6362], ["O", 0.1727, 0.8306, 0.8507], ["O", 0.8955, 0.0703, 0.8432], ["In", 0.9943, 0.8207, 0.9377], ["O", 0.8426, 0.4951, 0.69], ["In", 0.3264, 0.4197, 0.9297], ["O", 0.1748, 0.5018, 0.7355], ["In", 0.5481, 0.9024, 0.7709], ["O", 0.8297, 0.1755, 0.6334], ["O", 0.9928, 0.1207, 0.8984], ["O", 0.508, 0.0273, 0.9639], ["Si", 0.8992, 0.3658, 0.8743], ["O", 0.9684, 0.6406, 0.9143], ["O", 0.5919, 0.2799, 0.7332], ["In", 0.2717, 0.3873, 0.7192], ["O", 0.4263, 0.3608, 0.7902], ["O", 0.3241, 0.5109, 0.6828], ["O", 0.1686, 0.8486, 0.9609], ["O", 0.5934, 0.1014, 0.7962], ["O", 0.6961, 0.978, 0.9024], ["O", 0.8171, 0.6742, 0.9614], ["In", 0.6406, 0.4597, 0.706], ["O", 0.0067, 0.9958, 0.9597], ["In", 0.1669, 0.0196, 0.7005], ["In", 0.0062, 0.5122, 0.8231], ["O", 0.5105, 0.1716, 0.9101], ["O", 0.9851, 0.3322, 0.6828], ["O", 0.3939, 0.5465, 0.8228], ["O", 0.2239, 0.2672, 0.8241], ["Si", 0.3466, 0.7036, 0.9276], ["O", 0.8183, 0.7845, 0.9094], ["O", 0.1545, 0.1965, 0.6939], ["O", 0.1894, 0.6019, 0.9149], ["In", 0.6702, 0.0023, 0.655], ["O", 0.3425, 0.6965, 0.9614], ["O", 0.1138, 0.0248, 0.8581], ["O", 0.5567, 0.966, 0.8459], ["O", 0.3904, 0.8889, 0.7436], ["O", 0.6449, 0.3282, 0.6333], ["O", 0.8875, 0.324, 0.7985], ["In", 0.1011, 0.2191, 0.8615], ["O", 0.4413, 0.6318, 0.9174], ["O", 0.3847, 0.7914, 0.8035], ["O", 0.8893, 0.4998, 0.8598], ["O", 0.6721, 0.653, 0.6846], ["O", 0.4981, 0.4618, 0.6321], ["O", 0.9805, 0.9994, 0.6352], ["In", 0.5022, 0.6154, 0.6602], ["In", 0.9842, 0.6701, 0.6597], ["In", 0.3939, 0.9676, 0.8247], ["O", 0.5004, 0.4799, 0.9587], ["In", 0.5646, 0.5386, 0.7679], ["O", 0.9332, 0.391, 0.908], ["In", 0.5702, 0.0488, 0.8849], ["In", 0.2088, 0.8586, 0.7599], ["Si", 0.4952, 0.3172, 0.645], ["In", 0.6405, 0.9796, 0.9435], ["In", 0.5021, 0.0802, 0.7167]]}, "structure_after_r2scan": {"lattice_angstrom": [[9.567, 5.524, 0.0], [-9.567, 5.524, 0.0], [0.0, 0.0, 47.125]], "sites_fractional": [["Ga", 0.9955, 0.498, 0.5954], ["Ga", 0.1616, 0.8308, 0.5946], ["Ga", 0.9968, 0.9981, 0.5968], ["Ga", 0.1642, 0.3323, 0.5948], ["Ga", 0.333, 0.6675, 0.5963], ["Ga", 0.3305, 0.1638, 0.5943], ["Ga", 0.4976, 0.4941, 0.5932], ["Ga", 0.6625, 0.8292, 0.5961], ["Ga", 0.4956, 0.9971, 0.5955], ["Ga", 0.6638, 0.332, 0.5936], ["Ga", 0.8317, 0.6674, 0.5961], ["Ga", 0.8325, 0.1676, 0.5943], ["N", 0.1648, 0.6633, 0.5821], ["N", 0.3304, 0.9968, 0.5816], ["N", 0.1633, 0.1645, 0.5821], ["N", 0.3326, 0.5004, 0.5821], ["N", 0.4986, 0.8317, 0.5819], ["N", 0.498, 0.33, 0.5799], ["N", 0.6638, 0.6649, 0.5821], ["N", 0.8286, 0.9972, 0.5824], ["N", 0.6629, 0.1642, 0.5818], ["N", 0.8306, 0.5, 0.5818], ["N", 0.9969, 0.8336, 0.5816], ["N", 0.9977, 0.3335, 0.5812], ["Ga", 0.1666, 0.666, 0.5406], ["Ga", 0.3331, 0.9995, 0.5403], ["Ga", 0.1658, 0.166, 0.5406], ["Ga", 0.333, 0.5004, 0.5404], ["Ga", 0.5, 0.833, 0.5405], ["Ga", 0.4998, 0.3328, 0.5393], ["Ga", 0.667, 0.667, 0.5405], ["Ga", 0.8328, 0.9993, 0.5407], ["Ga", 0.666, 0.166, 0.5402], ["Ga", 0.8334, 0.5006, 0.5404], ["Ga", 0.9996, 0.8338, 0.5405], ["Ga", 0.9998, 0.3337, 0.5401], ["N", 0.0, 0.5, 0.5267], ["N", 0.1667, 0.8333, 0.5267], ["N", 0.0, 0.0, 0.5267], ["N", 0.1667, 0.3333, 0.5267], ["N", 0.3333, 0.6667, 0.5267], ["N", 0.3333, 0.1667, 0.5267], ["N", 0.5, 0.5, 0.5267], ["N", 0.6667, 0.8333, 0.5267], ["N", 0.5, 0.0, 0.5267], ["N", 0.6667, 0.3333, 0.5267], ["N", 0.8333, 0.6667, 0.5267], ["N", 0.8333, 0.1667, 0.5267], ["Ga", 0.0, 0.5, 0.4852], ["Ga", 0.1667, 0.8333, 0.4852], ["Ga", 0.0, 0.0, 0.4852], ["Ga", 0.1667, 0.3333, 0.4852], ["Ga", 0.3333, 0.6667, 0.4852], ["Ga", 0.3333, 0.1667, 0.4852], ["Ga", 0.5, 0.5, 0.4852], ["Ga", 0.6667, 0.8333, 0.4852], ["Ga", 0.5, 0.0, 0.4852], ["Ga", 0.6667, 0.3333, 0.4852], ["Ga", 0.8333, 0.6667, 0.4852], ["Ga", 0.8333, 0.1667, 0.4852], ["N", 0.1667, 0.6667, 0.4716], ["N", 0.3333, 1.0, 0.4716], ["N", 0.1667, 0.1667, 0.4716], ["N", 0.3333, 0.5, 0.4716], ["N", 0.5, 0.8333, 0.4716], ["N", 0.5, 0.3333, 0.4716], ["N", 0.6667, 0.6667, 0.4716], ["N", 0.8333, 1.0, 0.4716], ["N", 0.6667, 0.1667, 0.4716], ["N", 0.8333, 0.5, 0.4716], ["N", 0.0, 0.8333, 0.4716], ["N", 1.0, 0.3333, 0.4716], ["Ga", 0.1667, 0.6667, 0.43], ["Ga", 0.3333, 1.0, 0.43], ["Ga", 0.1667, 0.1667, 0.43], ["Ga", 0.3333, 0.5, 0.43], ["Ga", 0.5, 0.8333, 0.43], ["Ga", 0.5, 0.3333, 0.43], ["Ga", 0.6667, 0.6667, 0.43], ["Ga", 0.8333, 1.0, 0.43], ["Ga", 0.6667, 0.1667, 0.43], ["Ga", 0.8333, 0.5, 0.43], ["Ga", 0.0, 0.8333, 0.43], ["Ga", 1.0, 0.3333, 0.43], ["N", 0.0, 0.5, 0.4165], ["N", 0.1667, 0.8333, 0.4165], ["N", 0.0, 0.0, 0.4165], ["N", 0.1667, 0.3333, 0.4165], ["N", 0.3333, 0.6667, 0.4165], ["N", 0.3333, 0.1667, 0.4165], ["N", 0.5, 0.5, 0.4165], ["N", 0.6667, 0.8333, 0.4165], ["N", 0.5, 0.0, 0.4165], ["N", 0.6667, 0.3333, 0.4165], ["N", 0.8333, 0.6667, 0.4165], ["N", 0.8333, 0.1667, 0.4165], ["Ga", 0.0, 0.5, 0.3749], ["Ga", 0.1667, 0.8333, 0.3749], ["Ga", 0.0, 0.0, 0.3749], ["Ga", 0.1667, 0.3333, 0.3749], ["Ga", 0.3333, 0.6667, 0.3749], ["Ga", 0.3333, 0.1667, 0.3749], ["Ga", 0.5, 0.5, 0.3749], ["Ga", 0.6667, 0.8333, 0.3749], ["Ga", 0.5, 0.0, 0.3749], ["Ga", 0.6667, 0.3333, 0.3749], ["Ga", 0.8333, 0.6667, 0.3749], ["Ga", 0.8333, 0.1667, 0.3749], ["N", 0.1667, 0.6667, 0.3614], ["N", 0.3333, 1.0, 0.3614], ["N", 0.1667, 0.1667, 0.3614], ["N", 0.3333, 0.5, 0.3614], ["N", 0.5, 0.8333, 0.3614], ["N", 0.5, 0.3333, 0.3614], ["N", 0.6667, 0.6667, 0.3614], ["N", 0.8333, 1.0, 0.3614], ["N", 0.6667, 0.1667, 0.3614], ["N", 0.8333, 0.5, 0.3614], ["N", 0.0, 0.8333, 0.3614], ["N", 1.0, 0.3333, 0.3614], ["H", 0.3333, 1.0, 0.3397], ["H", 0.1667, 0.1667, 0.3397], ["H", 0.3333, 0.5, 0.3397], ["H", 0.5, 0.8333, 0.3397], ["H", 0.6667, 0.6667, 0.3397], ["H", 0.6667, 0.1667, 0.3397], ["H", 0.8333, 0.5, 0.3397], ["H", 0.0, 0.8333, 0.3397], ["H", 1.0, 0.3333, 0.3397], ["Ga", 0.0018, 0.5037, 0.9978], ["Ga", 0.1683, 0.8344, 0.0003], ["Ga", 0.002, 0.9981, 0.9997], ["Ga", 0.1699, 0.337, 0.9992], ["Ga", 0.3364, 0.6738, 0.9994], ["Ga", 0.3381, 0.17, 0.9983], ["Ga", 0.5012, 0.4987, 0.0001], ["Ga", 0.6682, 0.8325, 0.0021], ["Ga", 0.5024, 0.0046, 0.0025], ["Ga", 0.6778, 0.3353, 0.002], ["Ga", 0.8322, 0.6653, 0.0], ["Ga", 0.8361, 0.168, 0.0007], ["N", 0.1684, 0.6679, 0.0133], ["N", 0.3336, 0.0032, 0.0138], ["N", 0.1703, 0.1695, 0.0123], ["N", 0.3361, 0.5037, 0.0122], ["N", 0.5021, 0.8362, 0.0144], ["N", 0.5045, 0.3346, 0.0133], ["N", 0.6648, 0.6639, 0.0141], ["N", 0.8371, 0.0002, 0.014], ["N", 0.6721, 0.1667, 0.0154], ["N", 0.8414, 0.5059, 0.0144], ["N", 0.0004, 0.8327, 0.0136], ["N", 0.0036, 0.3372, 0.0125], ["Ga", 0.1664, 0.6665, 0.0545], ["Ga", 0.3328, 0.0006, 0.0551], ["Ga", 0.1673, 0.167, 0.0543], ["Ga", 0.3336, 0.5006, 0.0545], ["Ga", 0.4999, 0.8334, 0.0554], ["Ga", 0.5003, 0.3331, 0.0548], ["Ga", 0.6666, 0.6659, 0.0553], ["Ga", 0.8342, 0.0003, 0.0551], ["Ga", 0.6676, 0.1667, 0.0559], ["Ga", 0.8355, 0.5016, 0.0552], ["Ga", 0.9999, 0.8331, 0.0548], ["Ga", 0.0004, 0.3344, 0.0544], ["N", 0.0, 0.5, 0.0687], ["N", 0.1667, 0.8333, 0.0687], ["N", 0.0, 0.0, 0.0687], ["N", 0.1667, 0.3333, 0.0687], ["N", 0.3333, 0.6667, 0.0687], ["N", 0.3333, 0.1667, 0.0687], ["N", 0.5, 0.5, 0.0687], ["N", 0.6667, 0.8333, 0.0687], ["N", 0.5, 0.0, 0.0687], ["N", 0.6667, 0.3333, 0.0687], ["N", 0.8333, 0.6667, 0.0687], ["N", 0.8333, 0.1667, 0.0687], ["Ga", 0.0, 0.5, 0.1102], ["Ga", 0.1667, 0.8333, 0.1102], ["Ga", 0.0, 0.0, 0.1102], ["Ga", 0.1667, 0.3333, 0.1102], ["Ga", 0.3333, 0.6667, 0.1102], ["Ga", 0.3333, 0.1667, 0.1102], ["Ga", 0.5, 0.5, 0.1102], ["Ga", 0.6667, 0.8333, 0.1102], ["Ga", 0.5, 0.0, 0.1102], ["Ga", 0.6667, 0.3333, 0.1102], ["Ga", 0.8333, 0.6667, 0.1102], ["Ga", 0.8333, 0.1667, 0.1102], ["N", 0.1667, 0.6667, 0.1238], ["N", 0.3333, 1.0, 0.1238], ["N", 0.1667, 0.1667, 0.1238], ["N", 0.3333, 0.5, 0.1238], ["N", 0.5, 0.8333, 0.1238], ["N", 0.5, 0.3333, 0.1238], ["N", 0.6667, 0.6667, 0.1238], ["N", 0.8333, 1.0, 0.1238], ["N", 0.6667, 0.1667, 0.1238], ["N", 0.8333, 0.5, 0.1238], ["N", 0.0, 0.8333, 0.1238], ["N", 1.0, 0.3333, 0.1238], ["Ga", 0.1667, 0.6667, 0.1653], ["Ga", 0.3333, 1.0, 0.1653], ["Ga", 0.1667, 0.1667, 0.1653], ["Ga", 0.3333, 0.5, 0.1653], ["Ga", 0.5, 0.8333, 0.1653], ["Ga", 0.5, 0.3333, 0.1653], ["Ga", 0.6667, 0.6667, 0.1653], ["Ga", 0.8333, 1.0, 0.1653], ["Ga", 0.6667, 0.1667, 0.1653], ["Ga", 0.8333, 0.5, 0.1653], ["Ga", 0.0, 0.8333, 0.1653], ["Ga", 1.0, 0.3333, 0.1653], ["N", 0.0, 0.5, 0.1789], ["N", 0.1667, 0.8333, 0.1789], ["N", 0.0, 0.0, 0.1789], ["N", 0.1667, 0.3333, 0.1789], ["N", 0.3333, 0.6667, 0.1789], ["N", 0.3333, 0.1667, 0.1789], ["N", 0.5, 0.5, 0.1789], ["N", 0.6667, 0.8333, 0.1789], ["N", 0.5, 0.0, 0.1789], ["N", 0.6667, 0.3333, 0.1789], ["N", 0.8333, 0.6667, 0.1789], ["N", 0.8333, 0.1667, 0.1789], ["Ga", 0.0, 0.5, 0.2204], ["Ga", 0.1667, 0.8333, 0.2204], ["Ga", 0.0, 0.0, 0.2204], ["Ga", 0.1667, 0.3333, 0.2204], ["Ga", 0.3333, 0.6667, 0.2204], ["Ga", 0.3333, 0.1667, 0.2204], ["Ga", 0.5, 0.5, 0.2204], ["Ga", 0.6667, 0.8333, 0.2204], ["Ga", 0.5, 0.0, 0.2204], ["Ga", 0.6667, 0.3333, 0.2204], ["Ga", 0.8333, 0.6667, 0.2204], ["Ga", 0.8333, 0.1667, 0.2204], ["N", 0.1667, 0.6667, 0.234], ["N", 0.3333, 1.0, 0.234], ["N", 0.1667, 0.1667, 0.234], ["N", 0.3333, 0.5, 0.234], ["N", 0.5, 0.8333, 0.234], ["N", 0.5, 0.3333, 0.234], ["N", 0.6667, 0.6667, 0.234], ["N", 0.8333, 1.0, 0.234], ["N", 0.6667, 0.1667, 0.234], ["N", 0.8333, 0.5, 0.234], ["N", 0.0, 0.8333, 0.234], ["N", 1.0, 0.3333, 0.234], ["H", 0.3333, 1.0, 0.2557], ["H", 0.1667, 0.1667, 0.2557], ["H", 0.3333, 0.5, 0.2557], ["H", 0.5, 0.8333, 0.2557], ["H", 0.6667, 0.6667, 0.2557], ["H", 0.6667, 0.1667, 0.2557], ["H", 0.8333, 0.5, 0.2557], ["H", 0.0, 0.8333, 0.2557], ["H", 1.0, 0.3333, 0.2557], ["O", 0.6225, 0.4773, 0.9057], ["Si", 0.8578, 0.9291, 0.7732], ["O", 0.1471, 0.6605, 0.6819], ["O", 0.5002, 0.4061, 0.845], ["O", 0.4059, 0.8674, 0.9152], ["In", 0.8148, 0.6198, 0.8836], ["O", 0.1815, 0.951, 0.9067], ["In", 0.0056, 0.1592, 0.9402], ["O", 0.8399, 0.7693, 0.8534], ["O", 0.8394, 0.1506, 0.9615], ["In", 0.8065, 0.3284, 0.6611], ["O", 0.8904, 0.3228, 0.74], ["O", 0.0175, 0.5182, 0.9593], ["O", 0.9997, 0.8376, 0.6861], ["In", 0.8354, 0.1289, 0.7179], ["In", 0.7092, 0.2703, 0.7667], ["In", 0.8328, 0.8312, 0.6638], ["O", 0.2853, 0.311, 0.894], ["O", 0.1751, 0.544, 0.7978], ["In", 0.4583, 0.2952, 0.8811], ["O", 0.719, 0.3427, 0.965], ["O", 0.4965, 0.3192, 0.6788], ["Si", 0.3491, 0.6344, 0.8001], ["Si", 0.0265, 0.5399, 0.9261], ["O", 0.3691, 0.0824, 0.8633], ["O", 0.361, 0.1841, 0.6324], ["In", 0.0138, 0.5144, 0.7154], ["Si", 0.8828, 0.6537, 0.772], ["In", 0.6521, 0.6718, 0.9372], ["O", 0.6498, 0.8151, 0.6371], ["In", 0.0216, 0.1763, 0.6598], ["O", 0.1697, 0.335, 0.9589], ["Si", 0.3871, 0.3984, 0.8228], ["O", 0.8105, 0.7559, 0.7696], ["In", 0.7409, 0.1048, 0.8259], ["O", 0.7415, 0.5033, 0.7681], ["O", 0.6566, 0.0666, 0.7418], ["O", 0.1526, 0.8199, 0.6331], ["O", 0.3322, 0.9887, 0.6894], ["O", 0.8332, 0.6786, 0.6347], ["O", 0.174, 0.281, 0.7587], ["O", 0.0077, 0.6831, 0.7491], ["O", 0.2378, 0.9765, 0.7991], ["O", 0.4923, 0.9788, 0.6349], ["O", 0.9794, 0.4941, 0.6351], ["O", 0.6735, 0.1438, 0.6859], ["In", 0.0145, 0.8659, 0.827], ["In", 0.3411, 0.0005, 0.9384], ["In", 0.1627, 0.5017, 0.658], ["O", 0.0286, 0.3804, 0.8554], ["Si", 0.2044, 0.9702, 0.8728], ["O", 0.7315, 0.9347, 0.7902], ["In", 0.5686, 0.3352, 0.9424], ["O", 0.1547, 0.3396, 0.6333], ["In", 0.3123, 0.8471, 0.6587], ["O", 0.3639, 0.1846, 0.9589], ["O", 0.8309, 0.0117, 0.6817], ["O", 0.9598, 0.6717, 0.8031], ["O", 0.8927, 0.0079, 0.7433], ["O", 0.218, 0.0405, 0.7434], ["O", 0.6591, 0.8264, 0.9631], ["O", 0.4584, 0.6614, 0.7736], ["In", 0.2146, 0.1489, 0.7819], ["In", 0.8351, 0.9374, 0.8789], ["O", 0.7512, 0.2264, 0.8665], ["O", 0.4851, 0.4785, 0.7292], ["In", 0.0578, 0.3703, 0.7695], ["O", 0.9987, 0.9845, 0.7929], ["O", 0.3406, 0.6727, 0.6364], ["O", 0.1707, 0.8367, 0.8519], ["O", 0.89, 0.0716, 0.8435], ["In", 0.9967, 0.8209, 0.9382], ["O", 0.8409, 0.4973, 0.6902], ["In", 0.3277, 0.4315, 0.9299], ["O", 0.1727, 0.5056, 0.7357], ["In", 0.5443, 0.9057, 0.7714], ["O", 0.8293, 0.1773, 0.6337], ["O", 0.9844, 0.1299, 0.8985], ["O", 0.5099, 0.0235, 0.9637], ["Si", 0.8966, 0.3661, 0.8744], ["O", 0.972, 0.6434, 0.9139], ["O", 0.59, 0.2827, 0.7337], ["In", 0.2702, 0.3911, 0.7196], ["O", 0.429, 0.3662, 0.7913], ["O", 0.3233, 0.514, 0.6833], ["O", 0.1706, 0.8484, 0.9614], ["O", 0.5886, 0.1026, 0.7968], ["O", 0.6885, 0.9697, 0.9028], ["O", 0.818, 0.6745, 0.9615], ["In", 0.6391, 0.4627, 0.7064], ["O", 0.0086, 0.9953, 0.9602], ["In", 0.1645, 0.0214, 0.7009], ["In", 0.0006, 0.5132, 0.823], ["O", 0.5104, 0.175, 0.9103], ["O", 0.9846, 0.3344, 0.6832], ["O", 0.3883, 0.549, 0.8231], ["O", 0.2258, 0.2683, 0.8252], ["Si", 0.348, 0.7089, 0.9274], ["O", 0.8228, 0.7892, 0.9098], ["O", 0.1521, 0.1985, 0.6946], ["O", 0.19, 0.5989, 0.9155], ["In", 0.6702, 0.0046, 0.655], ["O", 0.3455, 0.7001, 0.9613], ["O", 0.103, 0.0244, 0.8596], ["O", 0.5475, 0.9658, 0.847], ["O", 0.388, 0.8941, 0.7441], ["O", 0.6443, 0.3291, 0.6336], ["O", 0.8834, 0.3279, 0.7982], ["In", 0.0969, 0.2219, 0.8617], ["O", 0.4466, 0.6411, 0.9173], ["O", 0.3784, 0.7935, 0.8038], ["O", 0.8842, 0.4988, 0.8599], ["O", 0.6697, 0.6555, 0.6852], ["O", 0.4983, 0.4633, 0.6326], ["O", 0.9799, 0.0009, 0.6354], ["In", 0.5007, 0.6168, 0.6603], ["In", 0.9845, 0.6726, 0.6597], ["In", 0.3847, 0.9668, 0.826], ["O", 0.5007, 0.4844, 0.9589], ["In", 0.5618, 0.5431, 0.7684], ["O", 0.9322, 0.3926, 0.908], ["In", 0.5668, 0.0477, 0.8862], ["In", 0.2062, 0.8618, 0.7602], ["Si", 0.4952, 0.3187, 0.6453], ["In", 0.6553, 0.9909, 0.9446], ["In", 0.5009, 0.0838, 0.7167]]}, "definitions": "The barrier for holes is the channel's valence edge less the insulator's, and that for electrons is the insulator's conduction edge less the channel's. By our own rule, the glass's valence edge passes over one filled level for every 20 anions, which in oxides usually puts it 0.2 to 0.7 eV under the highest, and with nitrogen can put it further. Its conduction edge passes over up to as many empty levels that are spread over fewer than ten atoms.", "run_times": ["r²SCAN and HSE06 on the channel's crystal (4 atoms): 11 s on 16 vCPUs (Intel Xeon).", "melt, quench and vibrations of the glass with PET-MAD, 6 runs (117 atoms): 1,659 to 2,165 s each on 4 vCPUs (AMD EPYC).", "r²SCAN relaxation of the glass in the DFT code, 6 runs (117 atoms): 215 to 881 s each on 16 vCPUs (AMD EPYC, Intel Xeon).", "levels of the glass in the DFT code, once with HSE06 and twice with dielectric-dependent PBE0, 6 runs (117 atoms): 331 to 595 s each on 16 vCPUs (AMD EPYC, Intel Xeon).", "melt and quench of the insulator on the channel with PET-MAD, 10 runs (294 atoms): 687 to 1,777 s each on 16 vCPUs (AMD EPYC, Intel Xeon).", "r²SCAN relaxation of the stack in the DFT code, 10 runs (384 atoms): 381 to 871 s each on 16 vCPUs (AMD EPYC, Intel Xeon)."]}